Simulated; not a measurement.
{"formula": "CrF3", "space_group": "Pnma", "property": "band gap and magnetic moments under pressure", "method": {"name": "r²SCAN+U (U = 1 eV on Cr), from cells of slightly less and more volume with the shape and atoms relaxed, at 0 K", "program": "dft", "known_error": "In our tests of r²SCAN on nine mostly stiff crystals without moments, the gap's dE/d ln V was on average 1.0 eV from the measured one and its dE/dP 7 meV per GPa, though a soft crystal's error per GPa can be many times that, and those tests say nothing of a magnet's slopes."}, "notes": ["The remaining notes are on the crystal's structure and ground state.", "In our tests on five chlorides and bromides, the gap in r²SCAN with a U was up to 1.5 eV too narrow. We have tested no fluoride, whose gap may be several eV too narrow.", "r²SCAN+U can choose the wrong magnetic order, or give one to a crystal that really has none."], "structure": {"cell": {"a": 5.26, "b": 7.278, "c": 4.994}, "sites": [["Cr", "4a", 0, 0, 0], ["F", "4c", 0.0267, 0.25, 0.1164], ["F", "8d", 0.1935, 0.0574, 0.6871]], "relaxed_in": "r²SCAN+U (U = 1 eV on Cr)", "starting_structure": "a calculated one from the Alexandria database"}, "values": {"gap_slope_with_pressure_meV_per_GPa": 26.2, "gap_slope_with_log_volume_eV": -1.13, "least_direct_gap_slope_with_log_volume_eV": -1.13, "log_moment_slope_with_log_volume": 0.01, "hydrostatic_bulk_modulus_GPa": 43.3}, "measured": ["Measured on CrF3 (R-3c): bulk modulus 29.2 GPa.", "Measured on CrF3 (R-3c): bulk modulus 29.2 GPa (high-pressure neutron powder diffraction)."], "ground_state": {"method": "r²SCAN+U", "program": "dft", "energy_above_hull_meV_per_atom": 5, "band_gap_eV": 3.45, "magnetic_order": "antiferromagnetic"}, "notes_on_the_results": {"notes": ["With 2% less and more volume (steps of 0.02 in ln V), and the shape and atoms relaxed, in the same magnetic order, the pressure changes by +0.93 and −0.80 GPa, which is a bulk modulus of 43.3 GPa. Each 1% of volume changes a by 0.19%, b by 0.30% and c by 0.51%.", "The r²SCAN+U gap changes by +22 meV when squeezed and by −23 meV when stretched, so dE/d ln V is −1.13 eV and dE/dP is 26.2 meV per GPa.", "The gap stays direct, so the least direct gap has nearly the same slope.", "The integral of the spin density's size, which is 0.74 μB per atom, changes by −0.02% when squeezed and by +0.02% when stretched, so d ln m/d ln V is 0.01.", "The remaining notes are on the crystal's structure and ground state.", "The crystal lies 5 meV per atom above another structure of this formula, a measured one (COD 2102652) in space group R-3c."]}, "run_times": {"this_property": ["r²SCAN+U relaxation in a fixed cell, 6 runs (16 atoms, 200 k-points, spin-polarised): from 22 s (3 steps) to 35 s (4 steps) on 16 vCPUs (AMD EPYC), summing to 2.6 min.", "r²SCAN+U single point with band energies, 3 runs (16 atoms, 200 k-points, bands at 53 k-points, spin-polarised): 16 to 19 s each on 16 vCPUs (AMD EPYC), summing to 52 s.", "Together these used 55 vCPU-minutes."]}}